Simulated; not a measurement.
{"formula": "Zn2CrN3", "space_group": "Cmc2_1", "property": "electric field gradients and quadrupole couplings", "method": {"name": "r²SCAN", "program": "dft", "known_error": "In our tests on 74 crystals, none a known magnet or with a U, 83 quadrupole couplings lay typically 10% from the measured ones, but small ones can be far off, and in four salts with nearly degenerate d orbitals Fe's Mössbauer splittings were mostly 1.6 to 3 times too large."}, "notes": ["The gradients are for atoms at rest. Vzz is the tensor's principal value of largest size. A coupling is the size of eQVzz/h, for the isotope's tabulated quadrupole moment Q (Stone, IAEA, INDC(NDS)-0833, 2021). A site's number counts its element's sites in the structure's order.", "The gradients are those of the magnetic state, whose order, uneven filling of the orbitals or slight distortion can give a site a gradient or an asymmetry that the structure's symmetry forbids. Where it makes a site's atoms differ, the largest is given. An NQR line leaves out the hyperfine field of that order, which would split it.", "The remaining notes are on the crystal's structure and ground state.", "r²SCAN can give a metal moments that are too large, or that the real one lacks, and can choose the wrong order."], "caution": "Some of these results are doubtful; see the notes after them.", "values": {"sites": {"Zn": {"Vzz_1e21_V_per_m2": -1.64, "asymmetry": 0.34, "isotope": "67Zn", "quadrupole_coupling_size_MHz": 4.83, "highest_NQR_line_MHz": 1.42}, "Cr": {"Vzz_1e21_V_per_m2": -3.75, "asymmetry": 0.08, "isotope": "53Cr", "quadrupole_coupling_size_MHz": 13.6, "highest_NQR_line_MHz": 6.82}, "N1": {"Vzz_1e21_V_per_m2": -0.08, "asymmetry": 0.05, "Vzz_axis": "towards a neighbouring Cr", "isotope": "14N", "quadrupole_coupling_size_MHz": 0.042, "highest_NQR_line_MHz": 0.032}, "N2": {"Vzz_1e21_V_per_m2": 1.32, "asymmetry": 0.42, "Vzz_axis": "at 89° to its shortest bond (to Cr)", "isotope": "14N", "quadrupole_coupling_size_MHz": 0.654, "highest_NQR_line_MHz": 0.559}}}, "structure": {"cell": {"a": 9.479, "b": 5.532, "c": 5.164}, "sites": [["Zn", "8b", 0.1638, 0.1659, 0], ["Cr", "4a", 0, 0.3333, 0.4866], ["N", "4a", 0, 0.3598, 0.8442], ["N", "8b", 0.1535, 0.183, 0.3928]], "relaxed_in": "r²SCAN", "starting_structure": "a calculated one from the Materials Project"}, "ground_state": {"method": "r²SCAN", "program": "dft", "energy_above_hull_meV_per_atom": 42, "magnetic_order": "ferromagnetic"}, "notes_on_the_results": {"notes": ["By Löwdin's projections, N1's p orbital along the axis of Vzz holds 1.42 electrons, and the two across it 1.49 each on average; N2's p orbital along the axis of Vzz holds 1.49 electrons, and the two across it 1.50 each on average. These counts move charge from anions to cations, so they compare only between sites with like neighbours, and to about 0.03 electron. In our tests an imbalance of under 0.2 electron followed the gradient poorly.", "At Zn and Cr, a coarser mesh of k-points may change the gradient by up to a quarter, or by 0.04 × 10²¹ V/m² where it is small.", "The remaining notes are on the crystal's structure and ground state.", "The ground state's bands, in r²SCAN, touch or overlap only slightly, and that functional can close a real gap."]}, "run_times": {"this_property": ["r²SCAN single point with electric field gradients, 2 runs (12 atoms, spin-polarised): 31 s (672 k-points) and 50 s (1,344 k-points) on 16 vCPUs (AMD EPYC).", "r²SCAN single point (12 atoms, 672 k-points, spin-polarised): 35 s on 16 vCPUs (AMD EPYC).", "Together these used 31 vCPU-minutes."]}}